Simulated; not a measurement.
{"material": "amorphous Hf₀.₆Nb₀.₄O₂.₂ on monolayer MoS₂", "family": "amorphous insulators on monolayer channels", "design": {"channel": "MoS2", "host": "Hf", "guest": "Nb", "share": 0.4, "nitrogen": 0}, "what": "one periodic stack of amorphous Hf₀.₆Nb₀.₄O₂.₂ and monolayer MoS₂, with two interfaces", "formula": "Hf21Mo12Nb14H8O81S24", "method": "A stack is periodic, with one perfect trigonal prismatic sheet of 12 formula units between the two faces of a film of the insulator. The film was melted and quenched alone by the learned potential PET-MAD, with every mass set to 25 u, and four hydrogens on each face, which extra anions balance (two H₂O in an oxide). Restraints kept it within 21 Å, the anions apart, and each hydrogen on an anion near its face. That potential, with D3's dispersion, laid the sheet on the film and set the stack's height. Then r²SCAN+rVV10 relaxed its atoms for up to about eight steps at Γ, and r²SCAN at one other k-point lined up the sheet and the film's middle by the potentials at their atoms. The insulator's edges are medians over 6 cells of the glass alone, which PET-MAD quenched and r²SCAN relaxed. They are from PBE0 with 1/ε∞ of exact exchange, in one snapshot of PET-MAD's zero-point and 300 K vibrations. The sheet is cut from the 2H crystal, as r²SCAN+rVV10 relaxes that. Its edges are the free sheet's in HSE06, each moved as spin–orbit coupling moves r²SCAN's. The code is our DFT code, but for the crystal, the spin–orbit shifts and the glass's ε∞, which are VASP's.", "check_against_measurements": {"summary": "This method failed its check, against 20 barriers for holes by photoemission on MoS₂ and WS₂ of one or more layers. A change of insulator was 1.31 eV off (root mean square), where 0.5 was allowed and predicting no change gives 1.28. The values were 1.0 eV off, and the worst, one each of TiO₂ and ZnO, 2.5 eV. Three changes of channel on silica were 0.95 eV off, against 0.57. Six conduction edges by internal photoemission were from 0.4 eV too low to 1.4 eV too high. These figures are from before hydrogen was tethered to the anions in the melt. The channel's gap, which the barrier for electrons subtracts, is unchecked, as are the density, the permittivity and the bonds.", "properties": {}}, "caveats": ["The barriers rest on the dipoles of the film's faces, which the potential and the assumed amount of hydrogen set, and the standard errors leave that out. The potential feels no long-range field, and nothing keeps a film unpolarised. So a stack's barriers are for the film's middle, between faces whose own can differ by 2 eV. An insulator that is grown on a sheet may meet it quite differently, and its screening of the sheet's gap isn't included.", "A stack has a gap if r²SCAN gives it over 0.3 eV at its one k-point. The others are averaged in, and the mean is unsound if they are the majority.", "By our own rule, a cell is partly crystallised if its cations' strongest Bragg peak is over half a perfect crystal's. Glassy ones have 0.15 to 0.4 of it, and some lie between.", "The hybrid's gaps of these glasses can miss those of real films by about 2 eV either way. Silica's is 9.9 eV against a measured 8.9 (Afanas'ev and Stesmans, 2000).", "The quick quench leaves defects in some films, such as molecules of water, or silicon with under four anions."], "against_photoemission": "This very pair wasn't compared. In the check's Hf₀.₆₄Al₀.₃₆O₁.₈₂ on multilayer MoS₂, the barrier for holes is 0.34 eV below one group's measured value. In the check's HfO₂ on multilayer MoS₂, the barrier for holes is 0.19 eV above the median of 2 series of measurements (whose values span 0.2 eV). This design may miss by another amount.", "this_stack": {"electron_barrier_ev": 1.505, "hole_barrier_ev": 1.922, "r2scan_gap_at_one_k_point_ev": 2.12}, "mean_of_all_stacks": {"electron_barrier_ev": 1.162, "hole_barrier_ev": 2.266, "percent_with_a_gap": 100.0}, "partly_crystallised": false, "strongest_bragg_peak_of_the_cations": 0.243, "closest_pair_across_without_hydrogen": {"atoms": "S–O", "angstrom": 2.84}, "hydrogens_on_no_anion": 0, "oxygens_with_two_or_more_hydrogens": 0, "quench_ps": 15.0, "structure_from_learned_potential": {"lattice_angstrom": [[11.0, 0.0, 0.0], [-5.5, 9.526, 0.0], [0.0, 0.0, 25.314]], "sites_fractional": [["Mo", 0.1503, 0.6507, 0.0504], ["S", 0.8184, 0.3179, 0.9882], ["S", 0.8175, 0.3171, 0.1113], ["Mo", 0.3186, 0.9855, 0.0498], ["S", 0.9837, 0.6504, 0.9889], ["S", 0.9844, 0.6516, 0.1118], ["Mo", 0.151, 0.1513, 0.0497], ["S", 0.8177, 0.8178, 0.9885], ["S", 0.8183, 0.8213, 0.1104], ["Mo", 0.3182, 0.4846, 0.0504], ["S", 0.9855, 0.1522, 0.9882], ["S", 0.9847, 0.1514, 0.1111], ["Mo", 0.486, 0.8192, 0.0504], ["S", 0.1501, 0.484, 0.9893], ["S", 0.1505, 0.4842, 0.1117], ["Mo", 0.4846, 0.3176, 0.0498], ["S", 0.1521, 0.9847, 0.9884], ["S", 0.152, 0.9856, 0.111], ["Mo", 0.6524, 0.6515, 0.0506], ["S", 0.3184, 0.3189, 0.9886], ["S", 0.318, 0.3176, 0.1112], ["Mo", 0.8185, 0.9865, 0.0492], ["S", 0.4877, 0.6526, 0.99], ["S", 0.4851, 0.6522, 0.112], ["Mo", 0.651, 0.1514, 0.0495], ["S", 0.3178, 0.8166, 0.9892], ["S", 0.3181, 0.819, 0.1116], ["Mo", 0.8179, 0.484, 0.0502], ["S", 0.4845, 0.1515, 0.9882], ["S", 0.4848, 0.1517, 0.111], ["Mo", 0.985, 0.8184, 0.0498], ["S", 0.6517, 0.485, 0.9888], ["S", 0.651, 0.4838, 0.1117], ["Mo", 0.9839, 0.3168, 0.05], ["S", 0.651, 0.9849, 0.9881], ["S", 0.6525, 0.9867, 0.1111], ["O", 0.2171, 0.4913, 0.4064], ["Hf", 0.8664, 0.9814, 0.809], ["O", 0.8254, 0.345, 0.6218], ["O", 0.1629, 0.1789, 0.3443], ["Nb", 0.3488, 0.6508, 0.3645], ["O", 0.1667, 0.0967, 0.5763], ["O", 0.0351, 0.9945, 0.4949], ["O", 0.8322, 0.9067, 0.7206], ["O", 0.3631, 0.4732, 0.3347], ["Nb", 0.5555, 0.9795, 0.7973], ["O", 0.7413, 0.9769, 0.4829], ["O", 0.8343, 0.5678, 0.5817], ["Hf", 0.2782, 0.7037, 0.8556], ["O", 0.2833, 0.3788, 0.4923], ["O", 0.0652, 0.8869, 0.6984], ["Hf", 0.981, 0.3422, 0.6668], ["O", 0.13, 0.7433, 0.8779], ["O", 0.4773, 0.7721, 0.4662], ["Hf", 0.5066, 0.4501, 0.496], ["O", 0.909, 0.1507, 0.8561], ["O", 0.045, 0.2318, 0.4201], ["O", 0.2748, 0.1544, 0.6914], ["O", 0.3396, 0.5883, 0.8915], ["O", 0.0414, 0.1079, 0.7697], ["Nb", 0.492, 0.5757, 0.6372], ["O", 0.6375, 0.1539, 0.5397], ["Hf", 0.0673, 0.8472, 0.8337], ["O", 0.3054, 0.3999, 0.6029], ["Hf", 0.9615, 0.0281, 0.3778], ["O", 0.9257, 0.9672, 0.6311], ["O", 0.0319, 0.7098, 0.7719], ["O", 0.652, 0.8652, 0.8332], ["O", 0.121, 0.5253, 0.7008], ["O", 0.2784, 0.8027, 0.693], ["O", 0.0994, 0.791, 0.3157], ["O", 0.443, 0.8416, 0.554], ["O", 0.5584, 0.8248, 0.7155], ["O", 0.1847, 0.5648, 0.7935], ["O", 0.6257, 0.772, 0.6189], ["O", 0.7454, 0.0624, 0.7721], ["O", 0.8871, 0.3724, 0.5009], ["Hf", 0.6576, 0.6158, 0.3825], ["O", 0.7796, 0.27, 0.3054], ["O", 0.2628, 0.7565, 0.409], ["O", 0.8021, 0.8412, 0.411], ["O", 0.363, 0.6681, 0.638], ["O", 0.3919, 0.7861, 0.7888], ["O", 0.7961, 0.1296, 0.6677], ["Nb", 0.0054, 0.5265, 0.7644], ["O", 0.0141, 0.6818, 0.4835], ["O", 0.5764, 0.0642, 0.4299], ["Hf", 0.879, 0.7344, 0.7242], ["O", 0.875, 0.5524, 0.2852], ["O", 0.0214, 0.2204, 0.5428], ["O", 0.4088, 0.2439, 0.5369], ["O", 0.4692, 0.4771, 0.4207], ["Hf", 0.0576, 0.0749, 0.6962], ["Hf", 0.3318, 0.6576, 0.7222], ["O", 0.5441, 0.9696, 0.6403], ["O", 0.9009, 0.3264, 0.7436], ["O", 0.0112, 0.5306, 0.3789], ["Hf", 0.2969, 0.7638, 0.4926], ["O", 0.2908, 0.1788, 0.4383], ["O", 0.2957, 0.6761, 0.304], ["Hf", 0.2635, 0.3318, 0.4027], ["Hf", 0.8284, 0.2438, 0.8192], ["O", 0.5197, 0.6001, 0.5462], ["Nb", 0.1808, 0.3931, 0.552], ["O", 0.7127, 0.6758, 0.3051], ["Nb", 0.2432, 0.0853, 0.5017], ["O", 0.9571, 0.9292, 0.3116], ["Nb", 0.7052, 0.9235, 0.6699], ["O", 0.6294, 0.1456, 0.8397], ["O", 0.55, 0.7432, 0.3687], ["O", 0.8173, 0.825, 0.5369], ["O", 0.8004, 0.0517, 0.3636], ["O", 0.5672, 0.2333, 0.6375], ["O", 0.2891, 0.9474, 0.4964], ["O", 0.5259, 0.4219, 0.6219], ["O", 0.4406, 0.907, 0.8702], ["Hf", 0.8977, 0.7782, 0.4694], ["O", 0.4178, 0.5338, 0.7045], ["Hf", 0.7252, 0.4638, 0.6434], ["O", 0.0826, 0.2449, 0.6608], ["Nb", 0.0835, 0.7443, 0.3837], ["Hf", 0.2849, 0.9827, 0.7193], ["O", 0.4809, 0.0447, 0.7459], ["O", 0.8646, 0.5377, 0.7068], ["O", 0.3251, 0.9996, 0.6266], ["Hf", 0.6159, 0.819, 0.5346], ["O", 0.2289, 0.9774, 0.7941], ["Nb", 0.9391, 0.0177, 0.5612], ["O", 0.6053, 0.3375, 0.4694], ["Hf", 0.6495, 0.9285, 0.4147], ["Hf", 0.9857, 0.549, 0.5473], ["O", 0.8704, 0.7896, 0.8003], ["Nb", 0.8973, 0.7454, 0.2875], ["Nb", 0.8131, 0.4319, 0.3427], ["O", 0.6994, 0.612, 0.4658], ["O", 0.9911, 0.9616, 0.8728], ["O", 0.8721, 0.6557, 0.3825], ["O", 0.7539, 0.0084, 0.5808], ["Nb", 0.6835, 0.2297, 0.4683], ["Nb", 0.3342, 0.8309, 0.6174], ["O", 0.9202, 0.7776, 0.2142], ["O", 0.0684, 0.8952, 0.4121], ["O", 0.8131, 0.3042, 0.408], ["Hf", 0.0148, 0.3968, 0.4356], ["O", 0.1617, 0.5395, 0.5014], ["O", 0.9186, 0.4546, 0.8296], ["O", 0.6475, 0.428, 0.358], ["O", 0.1808, 0.7332, 0.57], ["O", 0.0789, 0.4605, 0.5957], ["O", 0.6996, 0.6245, 0.6765], ["Hf", 0.362, 0.2087, 0.6166], ["Nb", 0.6719, 0.1481, 0.6111], ["H", 0.2017, 0.1395, 0.3204], ["H", 0.3311, 0.4541, 0.2988], ["H", 0.939, 0.8622, 0.1963], ["H", 0.7752, 0.1879, 0.3221], ["H", 0.6035, 0.7861, 0.8563], ["H", 0.0335, 0.046, 0.8937], ["H", 0.4683, 0.9756, 0.8978], ["H", 0.3047, 0.4938, 0.9031]]}, "structure_after_r2scan": {"lattice_angstrom": [[11.0, 0.0, 0.0], [-5.5, 9.526, 0.0], [0.0, 0.0, 25.314]], "sites_fractional": [["Mo", 0.1474, 0.6276, 0.0473], ["S", 0.8154, 0.2953, 0.9852], ["S", 0.8144, 0.294, 0.1089], ["Mo", 0.3152, 0.9612, 0.0467], ["S", 0.9804, 0.6269, 0.9856], ["S", 0.9815, 0.6286, 0.109], ["Mo", 0.1486, 0.1282, 0.0469], ["S", 0.8144, 0.7938, 0.9851], ["S", 0.8156, 0.7968, 0.1078], ["Mo", 0.3153, 0.4621, 0.0475], ["S", 0.9823, 0.1291, 0.9853], ["S", 0.9816, 0.1275, 0.1086], ["Mo", 0.4825, 0.7948, 0.0473], ["S", 0.1471, 0.4606, 0.986], ["S", 0.1478, 0.4614, 0.1091], ["Mo", 0.4818, 0.295, 0.0469], ["S", 0.1488, 0.9613, 0.9851], ["S", 0.1488, 0.9615, 0.1085], ["Mo", 0.6489, 0.6278, 0.0479], ["S", 0.3153, 0.296, 0.9853], ["S", 0.3151, 0.2946, 0.1087], ["Mo", 0.8151, 0.9621, 0.0463], ["S", 0.4846, 0.6285, 0.9867], ["S", 0.482, 0.6284, 0.1095], ["Mo", 0.6484, 0.1281, 0.0467], ["S", 0.3149, 0.7927, 0.9856], ["S", 0.315, 0.7949, 0.1087], ["Mo", 0.8149, 0.4613, 0.0475], ["S", 0.4818, 0.1283, 0.985], ["S", 0.4816, 0.1278, 0.1084], ["Mo", 0.982, 0.7947, 0.0468], ["S", 0.6489, 0.462, 0.9856], ["S", 0.6481, 0.4605, 0.1093], ["Mo", 0.9813, 0.2946, 0.0473], ["S", 0.6481, 0.9613, 0.9848], ["S", 0.6492, 0.9622, 0.1085], ["O", 0.2143, 0.4902, 0.4077], ["Hf", 0.8736, 0.9972, 0.8082], ["O", 0.8291, 0.3584, 0.6205], ["O", 0.1629, 0.1833, 0.3452], ["Nb", 0.3508, 0.6549, 0.3687], ["O", 0.1679, 0.1148, 0.577], ["O", 0.0342, 0.9952, 0.4979], ["O", 0.8363, 0.9188, 0.7201], ["O", 0.3711, 0.4788, 0.3383], ["Nb", 0.5588, 0.9877, 0.7964], ["O", 0.7417, 0.9929, 0.4841], ["O", 0.8451, 0.5873, 0.5824], ["Hf", 0.2838, 0.7133, 0.8559], ["O", 0.2811, 0.3759, 0.4956], ["O", 0.0679, 0.8982, 0.698], ["Hf", 0.9806, 0.3518, 0.6671], ["O", 0.1358, 0.7536, 0.8768], ["O", 0.4767, 0.7798, 0.4665], ["Hf", 0.5075, 0.4559, 0.5006], ["O", 0.9122, 0.164, 0.8559], ["O", 0.0469, 0.2303, 0.4227], ["O", 0.2768, 0.1658, 0.6909], ["O", 0.3416, 0.592, 0.8893], ["O", 0.0431, 0.1265, 0.7665], ["Nb", 0.4982, 0.5872, 0.6373], ["O", 0.6313, 0.16, 0.5428], ["Hf", 0.0723, 0.8579, 0.8335], ["O", 0.3111, 0.4027, 0.6065], ["Hf", 0.964, 0.0286, 0.3805], ["O", 0.9231, 0.9703, 0.6306], ["O", 0.0343, 0.7223, 0.771], ["O", 0.658, 0.8751, 0.8309], ["O", 0.1232, 0.5336, 0.7012], ["O", 0.2796, 0.8118, 0.6934], ["O", 0.094, 0.7861, 0.3195], ["O", 0.4417, 0.8514, 0.5544], ["O", 0.5625, 0.8335, 0.7149], ["O", 0.185, 0.5756, 0.7941], ["O", 0.6278, 0.7828, 0.6183], ["O", 0.75, 0.076, 0.7716], ["O", 0.8842, 0.3769, 0.5028], ["Hf", 0.6563, 0.6178, 0.386], ["O", 0.7689, 0.268, 0.3086], ["O", 0.2599, 0.7568, 0.4114], ["O", 0.8007, 0.8445, 0.4161], ["O", 0.3668, 0.6784, 0.6383], ["O", 0.3969, 0.7926, 0.7887], ["O", 0.7942, 0.1411, 0.6683], ["Nb", 0.007, 0.5379, 0.7649], ["O", 0.0207, 0.6867, 0.4845], ["O", 0.573, 0.0688, 0.4301], ["Hf", 0.8815, 0.747, 0.7244], ["O", 0.8724, 0.5526, 0.2902], ["O", 0.0153, 0.227, 0.5402], ["O", 0.4097, 0.2447, 0.5378], ["O", 0.4685, 0.481, 0.4255], ["Hf", 0.0604, 0.0859, 0.6941], ["Hf", 0.3344, 0.6654, 0.7217], ["O", 0.5443, 0.9782, 0.641], ["O", 0.9019, 0.338, 0.7436], ["O", 0.0063, 0.5302, 0.3835], ["Hf", 0.2927, 0.7653, 0.4945], ["O", 0.2896, 0.1789, 0.4392], ["O", 0.2988, 0.6803, 0.3083], ["Hf", 0.2649, 0.3344, 0.4042], ["Hf", 0.8285, 0.2549, 0.8193], ["O", 0.5091, 0.6104, 0.5466], ["Nb", 0.1813, 0.392, 0.5553], ["O", 0.713, 0.6757, 0.3089], ["Nb", 0.2432, 0.0895, 0.503], ["O", 0.9573, 0.928, 0.3145], ["Nb", 0.7092, 0.935, 0.6691], ["O", 0.6293, 0.1539, 0.8392], ["O", 0.552, 0.7468, 0.3713], ["O", 0.8114, 0.8335, 0.5373], ["O", 0.8038, 0.0534, 0.3647], ["O", 0.5699, 0.2496, 0.6421], ["O", 0.2865, 0.9497, 0.4976], ["O", 0.5404, 0.4408, 0.613], ["O", 0.4454, 0.917, 0.8693], ["Hf", 0.8953, 0.7789, 0.473], ["O", 0.4178, 0.5389, 0.7038], ["Hf", 0.7315, 0.4787, 0.6426], ["O", 0.0761, 0.2495, 0.6556], ["Nb", 0.0793, 0.744, 0.3882], ["Hf", 0.2878, 0.9939, 0.7187], ["O", 0.4828, 0.0511, 0.7451], ["O", 0.8665, 0.5502, 0.7068], ["O", 0.3286, 0.0116, 0.6257], ["Hf", 0.6141, 0.8298, 0.5351], ["O", 0.2319, 0.9887, 0.7933], ["Nb", 0.9381, 0.0275, 0.5612], ["O", 0.607, 0.342, 0.4712], ["Hf", 0.6512, 0.9367, 0.4156], ["Hf", 0.9867, 0.5511, 0.5491], ["O", 0.8763, 0.8046, 0.8002], ["Nb", 0.8969, 0.7453, 0.2897], ["Nb", 0.81, 0.4304, 0.3474], ["O", 0.6976, 0.6134, 0.4707], ["O", 0.0041, 0.9817, 0.8705], ["O", 0.8688, 0.6559, 0.3887], ["O", 0.7548, 0.0193, 0.5822], ["Nb", 0.6808, 0.2306, 0.4705], ["Nb", 0.3348, 0.8411, 0.6179], ["O", 0.9164, 0.7768, 0.2162], ["O", 0.0643, 0.8979, 0.4143], ["O", 0.814, 0.3002, 0.4105], ["Hf", 0.0142, 0.3944, 0.4388], ["O", 0.1632, 0.5399, 0.5036], ["O", 0.9151, 0.466, 0.8291], ["O", 0.6462, 0.4302, 0.3622], ["O", 0.1795, 0.7365, 0.572], ["O", 0.0836, 0.4667, 0.5969], ["O", 0.6968, 0.6329, 0.6763], ["Hf", 0.3663, 0.2281, 0.6169], ["Nb", 0.667, 0.1591, 0.614], ["H", 0.2006, 0.1464, 0.3196], ["H", 0.3423, 0.4597, 0.3019], ["H", 0.9157, 0.8535, 0.1982], ["H", 0.7761, 0.1905, 0.3244], ["H", 0.6082, 0.7884, 0.8501], ["H", 0.0464, 0.0661, 0.8915], ["H", 0.4712, 0.9916, 0.8945], ["H", 0.3121, 0.4948, 0.8943]]}, "definitions": "The barrier for holes is the channel's valence edge less the insulator's, and that for electrons is the insulator's conduction edge less the channel's. By our own rule, the glass's valence edge passes over one filled level for every 20 anions, which in oxides usually puts it 0.2 to 0.7 eV under the highest, and with nitrogen can put it further. Its conduction edge passes over up to as many empty levels that are spread over fewer than ten atoms.", "run_times": ["r²SCAN and HSE06 on the channel in our DFT code, 2 runs (3 to 12 atoms): 8 to 30 s each on 16 vCPUs (AMD EPYC, Intel Xeon).", "melt, quench and vibrations of the glass with PET-MAD, 6 runs (96 atoms): 1,964 to 2,461 s each on 4 vCPUs (AMD EPYC).", "r²SCAN relaxation of the glass in our DFT code, 6 runs (96 atoms): 124 to 821 s each on 16 vCPUs (AMD EPYC).", "levels of the glass in our DFT code, once with HSE06 and twice with dielectric-dependent PBE0, 6 runs (96 atoms): 454 to 756 s each on 16 vCPUs (AMD EPYC, Intel Xeon).", "melt and quench of the film with PET-MAD, 16 runs (124 atoms): 992 to 2,353 s each on 4 vCPUs (AMD EPYC, Intel Xeon).", "relaxation of the sheet on the film with PET-MAD and D3, 16 runs (160 atoms): 532 to 794 s each on 4 vCPUs (AMD EPYC).", "r²SCAN+rVV10 relaxation of the stack in our DFT code, 16 runs (160 atoms): 77 to 261 s each on 16 vCPUs (AMD EPYC, Intel Xeon)."]}